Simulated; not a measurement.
{"formula": "AgBrCl", "space_group": "Cm", "property": "Bader charges", "method": {"name": "r²SCAN+rVV10, with Bader's analysis of the density", "program": "our DFT code", "known_error": "In our tests on over 100 crystals, our DFT code's and VASP's mean charges of an element differed by 0.01 e in the median, and by about 0.3 e at most, in perchlorates, where our DFT code's match a calculation with all the electrons."}, "notes": ["A Bader charge is not an oxidation state: in a salt it's usually smaller, and in an alloy it also counts how the atoms share the space.", "Our own script averages the atoms' charges, and gives any maximum of the density on a bond between two like atoms of a non-metal or metalloid to those atoms.", "Electrons between the atoms, as in an electride, count as an atom's unless the density has a maximum there.", "The remaining notes are on the crystal's structure and ground state.", "Without a U, r²SCAN+rVV10 can turn an insulating oxide or halide with moments into a metal.", "r²SCAN+rVV10 can give a metal moments that are too large, or that the real one lacks, and can choose the wrong order."], "values": {"mean_charges_e": {"Ag": 0.73, "Br": -0.28, "Cl": -0.45}, "mean_basin_volumes_Å3": {"Ag": 17.7, "Br": 31.2, "Cl": 27.6}}, "structure": {"cell": {"a": 7.233, "b": 3.67, "c": 6.795, "beta": 121.96}, "sites": [["Ag", "2a", 0, 0, 0], ["Br", "2a", 0.512, 0, 0.2752], ["Cl", "2a", 0.502, 0, 0.7546]], "relaxed_in": "r²SCAN+rVV10", "starting_structure": "a calculated one from the Open Quantum Materials Database"}, "ground_state": {"method": "r²SCAN+rVV10", "program": "our DFT code", "energy_above_hull_meV_per_atom": 31, "magnetic_order": "antiferromagnetic"}, "run_times": {"this_property": ["Our DFT code, r²SCAN+rVV10 single point with Bader charges (6 atoms, 1,500 k-points, spin-polarised): 42 s on 16 vCPUs (Intel Xeon)."]}}